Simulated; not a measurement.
{"formula": "Ca2AlSn", "space_group": "P2_1/m", "property": "optical response and colour of a metal", "method": {"name": "r²SCAN", "program": "dft", "known_error": "In our tests on 21 metals, its reflectance near 633 nm missed the measured one by 4 percentage points in the median, but by 19 to 28 in copper, TiN and AuAl₂, and in an earlier test by 38 in VN."}, "notes": ["The spectrum is that of independent particles, without local fields or spin–orbit coupling. The free electrons' damping isn't calculated, but taken as 0.1 eV. The transitions between bands are smeared by 0.1 eV, and their lifetimes, which would smooth peaks and dips, are left out.", "A reflectance is a flat surface's at normal incidence, and the colour is that of its mirror reflection in daylight. They and ε are means over polarisations. The film is free-standing and has that mean ε, and the sunlight is AM1.5G. The sphere is far smaller than the wavelength, and a value for a range is a mean over photon energy. The dip is the lowest clear local minimum from 390 to 750 nm, and its place is only rough.", "The lowest plasmon is taken as the first energy at which ε₁ rises through zero with an ε₂ under 2, or under 5 if that zero is sharp. The strongest peak of energy loss can lie far higher. Over 8 eV ε₁ often grazes zero, so the plasmon can be many eV wide, and another zero could have counted. Its energy hasn't been tested against measurement."], "values": {"unscreened_plasma_energy_of_free_electrons_eV": 2.62, "least_unscreened_plasma_energy_over_polarisations_eV": 1.6, "polarisation_of_plasmon_and_onset": "in the direction in which the crystal conducts best", "lowest_plasmon_eV": 12.1, "interband_onset_eV": null, "reflectance_percent": {"450 nm": 45, "550 nm": 45, "633 nm": 47, "650 nm": 48}, "permittivity_at_633_nm": {"ε1": 3.7, "ε2": 17}, "dip_in_reflectance": {"wavelength_nm": 510, "reflectance_percent": 43}, "interband_ε2": {"0.5 eV": 3.9, "0.75 eV": 5.1, "1 eV": 9.5, "1.25 eV": 13, "1.5 eV": 17, "2 eV": 16, "3 eV": 12, "5 eV": 6.4}, "colour_CIELAB": {"L*": 73, "a*": 2, "b*": 1, "C*": 2}, "sunlight_absorbed_by_an_opaque_piece_percent": 55, "daylight_through_a_10_nm_film_percent": 30, "width_of_hyperbolic_range_eV": 0.18, "absorption_of_a_small_sphere_in_water_um2_per_um3": {"400 to 700 nm": 16, "700 to 1350 nm": 5.3}, "mean_interband_ε2_from_800_to_2500_nm": 9.7}, "structure": {"cell": {"a": 6.204, "b": 4.39, "c": 9.033, "beta": 107.3}, "sites": [["Ca", "2e", 0.211, 0.25, 0.4301], ["Ca", "2e", 0.7082, 0.25, 0.9293], ["Al", "2e", 0.6388, 0.25, 0.2865], ["Sn", "2e", 0.1419, 0.25, 0.7861]], "relaxed_in": "r²SCAN", "starting_structure": "a guess, made by putting other elements into a known structure and scaling its cell"}, "ground_state": {"method": "r²SCAN", "program": "dft", "energy_above_hull_meV_per_atom": 63, "magnetic_order": "none"}, "notes_on_the_results": {"notes": ["The free electrons' plasma energy is 2.62 eV (3.5 at 38° from c, 2.5 along b and 1.6 at 20° from a). The plasmon is given for light polarised in the direction in which the crystal conducts best. That polarisation's ε₁ first rises through zero at 0.85 eV, but with an ε₂ of 10 that is too damped to count as a plasmon. The lowest zero that is sharp, or has little loss, is the plasmon at 12.10 eV.", "Up to 8 eV, the mean ε₂ of the transitions between bands has a local peak of 19 at 1.8 eV. For light polarised in the direction in which the crystal conducts best, the ε₂ of the transitions between bands is already over 1 at 0.3 eV, the lowest energy that is looked at, so no onset is given. A clear window, in which it stays under 1 just above the plasmon, is looked for only where the plasmon lies under 5 eV.", "At 633 nm, by axis, ε is −4.1 + 23i along b, 3.6 + 9.7i at 37° from c and 12 + 17i at 20° from a. Depending on the polarisation, the reflectance runs from 36 to 60%, a contrast of 23 points by the unrounded values.", "The absorption of a small sphere of it in water has no strong, clear peak between 0.5 and 5 eV, but rises to 75 μm² per μm³ by 5 eV. The sphere's plasmon needs ε₁ near −3.5 and a small ε₂.", "From 0.52 eV to 0.70 eV the crystal is hyperbolic: ε₁ is negative for one polarisation and positive for another, and in both larger in size than ε₂. The loss matters least at 0.61 eV, where ε is −18 + 9.7i at 40° from c and 8.4 + 4.5i along b. Its lower end is set by the positive ε₁, and just beyond it ε is 7.6 + 7.6i at 22° from a. Its upper end is set by the negative ε₁, and just beyond it ε is −8.4 + 8.5i at 41° from c."]}, "run_times": {"this_property": ["r²SCAN single point with independent-particle optics (8 atoms, 240 k-points, 120-point k-mesh for the optics, 122 bands, k·p interpolation between the k-points): 73 s on 4 vCPUs (AMD EPYC)."]}}